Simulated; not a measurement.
{"material": "amorphous Hf₅₆La₂₃Al₂₁ oxide", "nominal_atomic_percent": {"Al": 7.55, "Hf": 20.14, "La": 8.27, "O": 64.03}, "how_its_cells_were_made": "The learned potential PET-MAD-S 1.6 cooled 6 melts of about 100 atoms (starting temperature 4300 to 4500 K) at 95 to 99 K/ps, with its pressure corrected to DFT's, to 45% of their starting temperature, and then to 300 K in a few ps. VASP, in r²SCAN+rVV10 without spin, then relaxed each glass's atoms and volume at 0 K. Springs kept the hot anions from pairing. So fast a quench leaves more disorder than a real glass has, and the composition may really crystallise or unmix.", "cells": 6, "density": {"method": "The volume that VASP's r²SCAN+rVV10 gave after the learned potential's quench.", "known_error": "It was 4% from the measured density (root mean square) in 45 oxide glasses and dense films.", "g_per_cm3": 7.61}, "thermal_conductivity": {"method": "Calculated by the harmonic theory of Allen and Feldman, in r²SCAN+rVV10 without spin, by our plane-wave PAW DFT code. That relaxed each cell's atoms again at its volume, to 0.003 eV/Å, and found its force constants by perturbation theory, at 500 eV and Γ. They were interpolated to 4×4×4 wavevectors, with the long-ranged forces of the Born charges. A mode's diffusivity sums its couplings to the others by the heat flux, and we gave that sum's delta function a Gaussian's standard deviation of 1.1 meV, which is four spacings of the lower half of the modes. The modes have Bose–Einstein statistics, and the structure is frozen at every temperature. Anharmonicity, the long free paths of sound waves, any electrons' heat and a film's interfaces are left out.", "known_error": "It usually reads low, and it failed its check on films. For about 55 bulk oxide glasses at room temperature, it gave a median 0.8 of the measured value, and 0.65 to 1.1 for eight in ten. About a quarter of those were measured as diffusivities, which we multiplied by our own heat capacities. For 19 oxide and nitride films the median was 0.8 too, but that range was 0.5 to 1.6, and it predicted the changes between one laboratory's films no better than assuming none. In–Zn and In–Ga–Zn oxides read 0.45 to 0.75, and no oxide of Hf or Zr could be checked. Other temperatures are nearly unchecked, and the cold values can be much lower still, as Si₃N₄'s was at 100 K.", "numerical_tests": "In tests on three to fourteen oxide cells each, other k-points, a higher cutoff or HSE06 moved the value at 300 K by under 2%. Twice the atoms moved Al₂O₃'s by 2%, and SiO₂'s by −1 ± 8%. VASP's force constants, with our own sum, agreed within 3% in two cells.", "at_300_k_w_per_m_k": 0.791, "its_standard_error_over_the_cells": 0.01, "by_cell_at_300_k_w_per_m_k": {"1": 0.824, "2": 0.805, "3": 0.738, "4": 0.784, "5": 0.796, "6": 0.796}, "thermal_diffusivity_at_300_k_mm2_per_s": 0.329, "by_temperature_w_per_m_k": {"100 K": 0.386, "150 K": 0.535, "200 K": 0.649, "250 K": 0.731, "300 K": 0.791, "400 K": 0.864, "500 K": 0.906, "600 K": 0.93}}, "minimum_thermal_conductivity": {"method": "Cahill and Pohl's formula, for comparison, with the speeds of sound from Voigt's averages of VASP's r²SCAN+rVV10 elastic constants. For those a learned potential proposed how the ions follow a strain.", "known_error": "For about 75 oxides and nitrides, the value at 300 K was a median 1.0 times the measured one, and 0.7 to 1.6 for eight in ten. Such cells' Young's moduli average about a fifth under the measured ones, so the speeds are probably a tenth low.", "longitudinal_and_transverse_speeds_km_per_s": [4.84, 2.55], "at_300_k_w_per_m_k": 0.9, "at_high_temperature_w_per_m_k": 1.0}, "thermodynamics": {"method": "Our harmonic sums over the same r²SCAN+rVV10 modes of our DFT code, at constant volume.", "known_error": "They weren't checked against measurements. They leave out anharmonicity, expansion, the glass transition and the configurational entropy.", "heat_capacity_j_per_g_k": {"100 K": 0.134, "150 K": 0.199, "200 K": 0.25, "250 K": 0.288, "300 K": 0.316, "400 K": 0.352, "500 K": 0.373, "600 K": 0.385}, "vibrational_entropy_at_300_k_j_per_k_and_mole_of_atoms": 20.3, "zero_point_energy_mev_per_atom": 68.1}, "vibrations": {"method": "Our sums over the same harmonic r²SCAN+rVV10 modes and Allen–Feldman diffusivities of our DFT code, with the cells pooled. A participation ratio is 1 where all atoms share a mode's energy equally.", "known_error": "They weren't checked against measurements. In four cells of various glasses, VASP's wavenumbers agreed within about 5 cm⁻¹ (root mean square). So small a cell describes the lowest band poorly, and overstates a localised mode's participation ratio.", "columns": ["per cent of the modes", "their mean diffusivity in mm²/s", "per cent of the conductivity at 300 K", "their mean participation ratio at Γ", "per cent of the infrared intensity at Γ, by the Born charges of every cell"], "by_wavenumber_per_cm": {"0 to 50": [1.9, 0.76, 5.6, 0.14, 0.2], "50 to 100": [8.6, 0.459, 15.7, 0.22, 1.1], "100 to 150": [10.1, 0.377, 14.8, 0.26, 2.2], "150 to 200": [8.9, 0.3, 10.2, 0.33, 4.4], "200 to 250": [7.8, 0.249, 7.1, 0.38, 8.1], "250 to 300": [7.0, 0.28, 6.8, 0.38, 11.4], "300 to 350": [7.1, 0.3, 7.1, 0.36, 12.8], "350 to 400": [7.2, 0.325, 7.2, 0.36, 11.3], "400 to 450": [6.8, 0.321, 6.3, 0.36, 9.0], "450 to 500": [6.3, 0.301, 5.1, 0.32, 8.4], "500 to 550": [6.3, 0.308, 4.7, 0.31, 7.9], "550 to 600": [5.0, 0.29, 3.2, 0.3, 6.4], "600 to 650": [4.0, 0.273, 2.2, 0.24, 4.6], "650 to 700": [3.9, 0.255, 1.8, 0.25, 3.7], "700 to 750": [3.4, 0.226, 1.2, 0.19, 2.7], "750 to 800": [2.5, 0.149, 0.5, 0.14, 2.0], "800 to 850": [2.0, 0.128, 0.3, 0.09, 2.5], "850 to 900": [1.0, 0.058, 0.1, 0.06, 1.0], "900 to 950": [0.3, 0.026, 0.0, 0.03, 0.5], "950 to 1000": [0.1, 0.029, 0.0, 0.02, 0.1]}}, "dielectric_response": {"method": "Perturbation theory in r²SCAN+rVV10 by our DFT code, on a shifted 2×2×2 mesh, with the ions' part from the harmonic modes at Γ. One soft mode can dominate that part in a cell, so these are medians over every cell.", "known_error": "These weren't themselves checked against measurements. In 356 oxide cells both constants were a median 2% above those of a method in VASP, whose static constant erred by about 25% against measured oxides. That one was 1.6 to 1.8 times too high for five of nine films with much La or Zr, and only 0.4 to 0.6 of the four highest measured constants, those of Nb₂O₅, SrTa₂O₆, LaLuO₃ and a bismuth borate.", "electronic_dielectric_constant": 4.06, "static_dielectric_constant": 18.9, "mean_born_charges_e": {"Al": 2.86, "Hf": 4.84, "La": 4.2, "O": -2.4}}, "run_times": ["r²SCAN+rVV10 relaxation, perturbation theory with a field and Allen–Feldman sums in our DFT code, 6 runs (100 to 103 atoms): 628 to 859 s each on 16 vCPUs (AMD EPYC)."]}